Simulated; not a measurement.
{"formula": "BaCa2F8", "space_group": "C2/m", "property": "band gap under pressure", "method": {"name": "r²SCAN, from cells of slightly less and more volume with the shape and atoms relaxed, at 0 K", "program": "dft", "known_error": "In our tests of r²SCAN on nine mostly stiff crystals without moments, the gap's dE/d ln V was on average 1.0 eV from the measured one and its dE/dP 7 meV per GPa, though a soft crystal's error per GPa can be many times that."}, "notes": ["The remaining notes are on the crystal's structure and ground state.", "The gap of a halide in r²SCAN is typically 25 to 35% too narrow, by our tests."], "caution": "Some of these results are doubtful; see the notes after them.", "structure": {"cell": {"a": 6.823, "b": 11.217, "c": 4.233, "beta": 90.22}, "sites": [["Ba", "2a", 0, 0, 0], ["Ca", "4h", 0, 0.2863, 0.5], ["F", "4g", 0, 0.2399, 0], ["F", "4i", 0.4325, 0, 0.8631], ["F", "8j", 0.2071, 0.1208, 0.4954]], "relaxed_in": "r²SCAN", "starting_structure": "a calculated one from the Alexandria database"}, "values": {"gap_slope_with_pressure_meV_per_GPa": null, "gap_slope_with_log_volume_eV": null, "least_direct_gap_slope_with_log_volume_eV": null, "hydrostatic_bulk_modulus_GPa": 56.1}, "ground_state": {"method": "r²SCAN", "program": "dft", "energy_above_hull_meV_per_atom": 87, "band_gap_eV": 1.35, "magnetic_order": "none"}, "notes_on_the_results": {"notes": ["With 2% less and more volume (steps of 0.02 in ln V), and the shape and atoms relaxed, the pressure changes by +1.18 and −1.07 GPa, which is a bulk modulus of 56.1 GPa. Each 1% of volume changes a by 0.29%, b by 0.44% and c by 0.27%, and the angles too.", "The r²SCAN gap changes by −84 meV when squeezed and by +66 meV when stretched. Those make no single slope. The squeezed side alone gives a dE/d ln V of 4.18 eV and the stretched side 3.32, and neither counts as a result.", "The least direct gap changes by −83 meV when squeezed and by +58 meV when stretched. Those make no single slope. The squeezed side alone gives a dE/d ln V of 4.14 eV and the stretched side 2.90, and neither counts as a result.", "A small strain leads to a lower energy, so the structure may be unstable, and these results are for it with its symmetry kept."]}, "run_times": {"this_property": ["r²SCAN relaxation in a fixed cell, 7 runs (11 atoms, 240 k-points): from 10 s (2 steps) to 18 s (5 steps) on 16 vCPUs (AMD EPYC), summing to 86 s.", "r²SCAN single point with band energies, 3 runs (11 atoms, 60 k-points): from 17 s (bands at 69 k-points) to 18 s (bands at 68 k-points) on 4 vCPUs (AMD EPYC), summing to 52 s.", "Together these used 26 vCPU-minutes."]}}